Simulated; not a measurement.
{"formula": "Ni5Cr(PO4)6", "space_group": "R3", "property": "effective masses", "method": {"name": "r²SCAN+U without spin–orbit coupling or phonons, as the bare bands' conductivity masses, averaged over each edge's carriers at 300 K", "program": "The DFT code and BoltzTraP2 26.3.1"}, "notes": ["A carrier's mass is the harmonic mean over directions.", "The distance to the next band is the least at one k-point, among the states within 0.1 eV of the edge.", "The moments are held in their order, which a real crystal may have lost at 300 K. Another order, even of nearly the same energy, can halve or double a heavy mass.", "Values are capped at 50 mₑ. A heavier mass is only rough, and the interpolation's noise can make it far too light.", "These masses can depend strongly on the U, and with the same U two codes differed by a quarter in one of our tests. Real carriers in such a crystal may hop as small polarons, which are left out.", "The remaining notes are on the crystal's structure and ground state.", "In our tests on oxides, the gap in r²SCAN with a U missed measured ones by 0.5 eV on average, and was about as often too wide as too narrow.", "r²SCAN+U can choose the wrong magnetic order, or give one to a crystal that really has none."], "caution": "Some of these results are doubtful; see the notes after them.", "structure": {"cell": {"a": 8.473, "c": 20.234}, "sites": [["Ni", "3a", 0, 0, 0], ["Ni", "3a", 0, 0, 0.1401], ["Ni", "3a", 0, 0, 0.2799], ["Ni", "3a", 0, 0, 0.5042], ["Ni", "3a", 0, 0, 0.6425], ["Cr", "3a", 0, 0, 0.7841], ["P", "9b", 0.0032, 0.295, 0.8919], ["P", "9b", 0.0352, 0.6675, 0.0605], ["O", "9b", 0.0062, 0.8061, 0.4542], ["O", "9b", -0.0052, 0.8236, 0.0679], ["O", "9b", 0.0548, 0.2192, 0.9515], ["O", "9b", 0.0442, 0.2005, 0.5726], ["O", "9b", 0.1373, 0.676, 0.9972], ["O", "9b", 0.1515, 0.4754, 0.4961], ["O", "9b", 0.1563, 0.4885, 0.8775], ["O", "9b", 0.1768, 0.6876, 0.3859]], "relaxed_in": "r²SCAN+U (U = 2.4 eV on Ni and 1 eV on Cr)", "starting_structure": "a calculated one from the Materials Project"}, "values": {"electron_mass_mₑ": 16, "electron_masses_by_direction_mₑ": {"in the ab plane": 10, "along c": "over 50"}, "electron_density_of_states_mass_mₑ": 8.9, "effective_density_of_conduction_states_at_300_K_per_cm3": 6.7e+20, "distance_to_the_next_conduction_band_of_its_spin_eV": 0.01, "hole_mass_mₑ": 38, "hole_masses_by_direction_mₑ": {"in the ab plane": 25, "along c": "over 50"}, "hole_density_of_states_mass_mₑ": 14, "effective_density_of_valence_states_at_300_K_per_cm3": 1.2e+21, "distance_to_the_next_valence_band_of_its_spin_eV": 0.0}, "ground_state": {"method": "r²SCAN+U", "program": "dft", "energy_above_hull_meV_per_atom": 131, "magnetic_order": "antiferromagnetic"}, "notes_on_the_results": {"notes": ["Electrons: 10.4 mₑ in the ab plane and 1100 along c, with a harmonic mean of 15.6. Their density-of-states mass, with all bands and valleys, is 8.90 mₑ. At the edge's own wavevector, the next band of its spin lies 0.08 eV higher. Among the states within 0.1 eV of the edge, that vertical distance falls to about 0.01 eV.", "Holes: 25.3 mₑ in the ab plane and 3000 along c, with a harmonic mean of 37.7. Their density-of-states mass, with all bands and valleys, is 13.5 mₑ. At the edge's own wavevector, the next band of its spin lies 0.18 eV lower. Among the states within 0.1 eV of the edge, that vertical distance falls to zero.", "HSE06 puts a band edge in another valley, so the masses may differ from these.", "The gap of these bands, 0.26 eV, is well under HSE06's, 0.63, but HSE06 can overstate the gaps of such compounds, so either may be the nearer.", "The real crystal may be a metal, without these band edges.", "The magnetic cell is twice as large as the crystal's primitive cell. That folds the bands, so the next band can be the same one, brought from another wavevector."], "on_the_method": {"known_error": "We have no test on magnets or on bands as narrow as its electrons' and holes', whose masses depend strongly on the functional and the U, and whose real carriers often hop as small polarons."}}, "run_times": {"this_property": ["r²SCAN+U single point with band energies, 8 runs (72 atoms, 49 k-points, spin-polarised): from 38 s (bands at 2 k-points) to 9.8 min (bands at 160 k-points) on 16 vCPUs, summing to 39 min.", "BoltzTraP2, band interpolation and Boltzmann transport (72 atoms, 36 bands, 104 irreducible k-points): 8 s on 4 vCPUs (AMD EPYC).", "Together these used 10 vCPU-hours."]}}